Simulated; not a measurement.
{"formula": "Ta2Pt9Ag", "space_group": "P4/mmm", "property": "orbital make-up of the electronic states", "method": {"name": "r²SCAN, with Löwdin's projections of the states", "program": "our DFT code", "known_error": "In our tests on 61 crystals, our DFT code and VASP agreed within 0.05 eV on a centre and 1 point on a share nine times in ten, but another choice of orbitals often changes a share by 10 to 60% of itself, and typically moves a centre by 0.1 eV, or by 0.3 for an early metal's d and 0.7 for a metal's p."}, "notes": ["Our DFT code projects the states on free atoms' orbitals, made orthogonal by Löwdin's method, and our own script averages over energy, so counts and shares are approximate.", "A shell's centre is the mean energy of the middle 80% of its filled states, over all its element's atoms, and its marks are the means around their 10% and 90% points. Its count includes its share of the bonds, so a formally empty shell has one too.", "Energies are from the Fermi level, and states are counted down to −12 eV, or −17 for Ta 5d. A shell may have gaps between its marks, so its centre is a mean and needn't be a level. Weight in a distant band can pull a mark far out, and the centre too.", "Densities of states are of both spins, and are converged to about 5%, except beside narrow peaks and in dips. Those at the Fermi level are averaged over about 0.1 eV, so beside a steep edge they take in its tail.", "The rest of the states lies in shells that aren't named, such as most elements' outer s, or in no orbital, as between the atoms. Most metals' empty p shells aren't projected on, so their neighbours' counts and shares take in part of that weight.", "These states are calculated without spin–orbit coupling, which would split Pt 5d and Ta 5d."], "values": {"filled_shells": {"Ta 5d": {"electrons_per_atom": 3.8, "centre_eV": -4.21, "lower_mark_eV": -6.9, "upper_mark_eV": -1.3}, "Pt 5d": {"electrons_per_atom": 8.9, "centre_eV": -3.76, "lower_mark_eV": -6.4, "upper_mark_eV": -1.1}, "Ag 4d": {"electrons_per_atom": 9.8, "centre_eV": -4.25, "lower_mark_eV": -6.0, "upper_mark_eV": -2.0}}, "states_at_the_fermi_level_per_eV_per_atom": 0.41, "mean_states_per_eV_per_atom_in_ranges_from_the_fermi_level": {"−1.5 to 0 eV": 0.74, "−0.3 to 0 eV": 0.54, "0 to 0.3 eV": 0.24, "0 to 1.5 eV": 0.65}, "shares_at_the_fermi_level_percent": {"Pt 5d": 74, "Ta 5d": 10, "Ag 4d": 4, "the rest": 12}, "states_at_the_fermi_level_per_eV_per_atom_of_its_element": {"Ta 5d": 0.24, "Pt 5d": 0.41, "Ag 4d": 0.2}}, "structure": {"cell": {"a": 3.984, "c": 11.829}, "sites": [["Ta", "2g", 0, 0, 0.3252], ["Pt", "1c", 0.5, 0.5, 0], ["Pt", "2e", 0, 0.5, 0.5], ["Pt", "2h", 0.5, 0.5, 0.3374], ["Pt", "4i", 0, 0.5, 0.1742], ["Ag", "1a", 0, 0, 0]], "relaxed_in": "r²SCAN", "starting_structure": "a calculated one from the Alexandria database"}, "ground_state": {"method": "r²SCAN", "program": "our DFT code", "energy_above_hull_meV_per_atom": 0, "magnetic_order": "none"}, "notes_on_the_results": {"notes": ["Within 1.5 eV of the Fermi level the density of states, per eV and atom and averaged over about 0.1 eV, is highest (1.22) at +1.35 eV. Within 1.5 eV of the Fermi level it is lowest (0.057) at +0.35 eV."]}, "run_times": {"this_property": ["Our DFT code, r²SCAN single point with density of states (12 atoms, 243 k-points, 1,734-point k-mesh for the density of states): 24 s on 16 vCPUs (AMD EPYC)."]}}